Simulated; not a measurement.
{"formula": "Zn28In", "space_group": "I-43m", "property": "electric field gradients and quadrupole couplings", "method": {"name": "r²SCAN", "program": "dft", "known_error": "In our tests on 74 crystals, 83 quadrupole couplings of various elements lay typically 10% from the measured ones, and within 25% four times in five, though small ones can be far off."}, "notes": ["The gradients are for atoms at rest. Vzz is the tensor's principal value of largest size. A coupling is the size of eQVzz/h, for the isotope's tabulated quadrupole moment Q (Stone, IAEA, INDC(NDS)-0833, 2021). A site's number counts its element's sites in the structure's order.", "Spin–orbit coupling is left out, which can move the gradients at and beside In. In our tests it moved some heavy elements' by next to nothing, and Bi's in Bi₂Se₃ by over half."], "caution": "Some of these results are doubtful; see the notes after them.", "structure": {"cell": {"a": 9.523}, "sites": [["Zn", "8c", 0.1823, 0.1823, 0.1823], ["Zn", "24g", 0.097, 0.097, 0.7114], ["Zn", "24g", 0.1337, 0.1337, 0.4475], ["In", "2a", 0, 0, 0]], "relaxed_in": "r²SCAN", "starting_structure": "a calculated one from the Open Quantum Materials Database"}, "values": {"sites": {"Zn1": {"Vzz_1e21_V_per_m2": 2.28, "asymmetry": 0.0, "Vzz_axis": "along ⟨111⟩", "isotope": "67Zn", "quadrupole_coupling_size_MHz": 6.74, "highest_NQR_line_MHz": 2.02}, "Zn2": {"Vzz_1e21_V_per_m2": -2.18, "asymmetry": 0.31, "Vzz_axis": "at 44° to its shortest bond (to Zn)", "isotope": "67Zn", "quadrupole_coupling_size_MHz": 6.43, "highest_NQR_line_MHz": 1.89}, "Zn3": {"Vzz_1e21_V_per_m2": -2.42, "asymmetry": 0.15, "Vzz_axis": "towards a neighbouring Zn", "isotope": "67Zn", "quadrupole_coupling_size_MHz": 7.12, "highest_NQR_line_MHz": 2.13}, "In": {"Vzz_1e21_V_per_m2": 0.0}}}, "ground_state": {"method": "r²SCAN", "program": "dft", "energy_above_hull_meV_per_atom": 68, "magnetic_order": "none"}, "notes_on_the_results": {"notes": ["At Zn2, a coarser mesh of k-points changes the gradient by 7%.", "At Zn3, a coarser mesh of k-points changes the gradient by 6%."]}, "run_times": {"this_property": ["r²SCAN single point with electric field gradients (29 atoms, 7×7×7 k-mesh): 44 s on 16 vCPUs (Intel Xeon).", "r²SCAN single point with electric field gradients (29 atoms, 5×5×5 k-mesh): 80 s on 4 vCPUs (Intel Xeon).", "Together these used 17 vCPU-minutes."]}}